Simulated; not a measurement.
{"formula": "Rb2PuS3", "space_group": "C2/m", "property": "Bader charges", "method": {"name": "r²SCAN+rVV10, with Bader's analysis of the density", "program": "our DFT code", "known_error": "In our tests on over 100 crystals, our DFT code's and VASP's mean charges of an element differed by 0.01 e in the median, and by about 0.3 e at most, in perchlorates, where our DFT code's match a calculation with all the electrons."}, "notes": ["A Bader charge is not an oxidation state: in a salt it's usually smaller, and in an alloy it also counts how the atoms share the space.", "Our own script averages the atoms' charges, and gives any maximum of the density on a bond between two like atoms of a non-metal or metalloid to those atoms.", "The values leave out spin–orbit coupling.", "The remaining notes are on the crystal's structure and ground state.", "A partly filled 5f shell has several states in r²SCAN, and a calculation can end in one that is up to 0.1 eV per atom above the lowest, with another gap and another ranking of the magnetic orders.", "r²SCAN puts the filled 5f levels of plutonium too high and the empty ones too low, so the real gap may be much wider than r²SCAN's.", "With spin–orbit coupling a gap in r²SCAN+rVV10 is usually too narrow, so it needn't be nearer the real one than the gap without.", "r²SCAN+rVV10 can choose the wrong magnetic order, or give one to a crystal that really has none."], "caution": "The crystal's structure or ground state is in some doubt; see the notes after the results.", "structure": {"cell": {"a": 7.323, "b": 12.767, "c": 7.966, "beta": 108.41}, "sites": [["Rb", "2a", 0, 0, 0], ["Rb", "2d", 0, 0.5, 0.5], ["Rb", "4g", 0, 0.3499, 0], ["Pu", "4h", 0, 0.1679, 0.5], ["S", "4i", 0.1827, 0, 0.6931], ["S", "8j", 0.2398, 0.1929, 0.2998]], "relaxed_in": "r²SCAN+rVV10", "starting_structure": "a calculated one from the Alexandria database"}, "values": {"mean_charges_e": {"Rb": 0.8, "Pu": 1.98, "S": -1.19}, "mean_basin_volumes_Å3": {"Rb": 27.9, "Pu": 19.6, "S": 33.7}}, "ground_state": {"method": "r²SCAN+rVV10", "program": "our DFT code", "energy_above_hull_meV_per_atom": 0, "magnetic_order": "ferromagnetic", "kind_of_order_is_decided_in_this_method": false}, "notes_on_the_results": {"notes": ["The remaining notes are on the crystal's structure and ground state.", "The ground state's moments on plutonium are the spins alone, without the orbital moments that spin–orbit coupling brings. The real moments on plutonium, and their order, may be quite different, or they may vanish.", "The magnetic order is undecided, since the lowest states are too close to rank with confidence."]}, "run_times": {"this_property": ["Our DFT code, r²SCAN+rVV10 single point with Bader charges (12 atoms, 120 k-points, spin-polarised): 98 s on 16 vCPUs (Intel Xeon)."]}}